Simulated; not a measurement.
{"formula": "Ba2HfSnO6", "space_group": "Fm-3m", "property": "Seebeck coefficient against doping and temperature", "of": {"carriers": "holes"}, "method": {"name": "Boltzmann equation at a constant relaxation time, on HSE06's bands with spin–orbit coupling, as our own script fitted them to its levels and r²SCAN's", "program": "The DFT code and BoltzTraP2 26.3.1", "known_error": "In our only tests with gaps over 1 eV in r²SCAN, on three oxides and TiCoSb, whose gaps reach 2.2 eV, it fell short of all 14 measured coefficients, typically by a third."}, "notes": ["BoltzTraP2 interpolated the bands from 70 k-points that symmetry leaves distinct, and misses further points near the edges by about 1 meV.", "Each mass is that of one parabolic band with as many holes and the same conductivity or Seebeck coefficient.", "While one sign of carrier conducts, the coefficient depends on how the relaxation time changes with energy, and not on its length. The second set of values has scattering in proportion to the density of states, which in doped crystals missed measurements by more, nearly always falling short, and sometimes had the wrong sign.", "Doping only moves the Fermi level in the static crystal's bands, which is crude at 10²¹ per cm³. Phonon drag and polarons are left out, and whether the crystal can be so doped or so heated isn't calculated.", "The remaining notes are on the crystal's structure and ground state.", "The gap in r²SCAN is typically 20 to 30% too narrow, by our tests."], "caution": "Some of these results are doubtful; see the notes after them.", "values": {"net_doping_per_cm3": [1e+18, 1e+19, 1e+20, 1e+21], "seebeck_coefficient_microvolt_per_K": {"300 K": [735, 537, 341, 154], "600 K": [807, 608, 410, 214], "900 K": [847, 649, 450, 254]}, "seebeck_coefficient_with_scattering_by_density_of_states_microvolt_per_K": {"300 K": [673, 476, 285, 130], "600 K": [772, 573, 376, 186], "900 K": [813, 614, 416, 220]}, "conductivity_over_relaxation_time_1e18_per_ohm_m_s": {"300 K": [0.015, 0.15, 1.5, 14], "600 K": [0.013, 0.13, 1.3, 13], "900 K": [0.012, 0.12, 1.2, 12]}, "fermi_level_below_the_valence_band_top_eV": {"300 K": [-0.15, -0.09, -0.03, 0.05], "600 K": [-0.36, -0.24, -0.12, 0.01], "900 K": [-0.59, -0.41, -0.23, -0.04]}, "conductivity_mass_in_electron_masses": {"300 K": [1.9, 1.9, 1.9, 2.0], "600 K": [2.1, 2.1, 2.1, 2.2], "900 K": [2.4, 2.4, 2.4, 2.4]}, "seebeck_mass_in_electron_masses": {"300 K": [6.5, 6.5, 6.5, 6.4], "600 K": [5.7, 5.7, 5.6, 5.4], "900 K": [5.1, 5.2, 5.1, 5.0]}, "highest_power_factor_over_relaxation_time_1e10_W_per_m_K2_s": {"300 K": 34, "600 K": 60, "900 K": 75}, "doping_at_that_power_factor_per_cm3": {"300 K": 1e+21, "600 K": 1e+21, "900 K": 1e+21}, "seebeck_coefficient_at_that_power_factor_microvolt_per_K": {"300 K": 157, "600 K": 214, "900 K": 254}, "gap_of_these_bands_eV": 5.83}, "structure": {"cell": {"a": 8.304}, "sites": [["Ba", "8c", 0.25, 0.25, 0.25], ["Hf", "4a", 0, 0, 0], ["Sn", "4b", 0.5, 0.5, 0.5], ["O", "24e", 0.2505, 0, 0]], "relaxed_in": "r²SCAN", "starting_structure": "a calculated one from the Alexandria database"}, "ground_state": {"method": "r²SCAN", "program": "dft", "energy_above_hull_meV_per_atom": 0, "magnetic_order": "none"}, "notes_on_the_results": {"notes": ["The bands are r²SCAN's, corrected by a fit to HSE06's own levels at 44 k-points. Near the edges the fit misses a point that is left out of it by about 3 meV, on average.", "The bands have a gap of 5.83 eV, against a gap of 4.85 eV in r²SCAN with spin–orbit coupling.", "Within 0.3 eV of their top, the valence bands have maxima at Γ (one valley, shared by 2 bands), at Γ (one valley, 0.02 eV lower), at L (4 valleys, 0.22 eV lower), at a point near k = (0.38, 0.37, 0) (11 valleys, 0.25 eV lower) and further off at other points. Here k is in the reciprocal axes of the conventional cell. Valleys with a barrier of under 15 meV between them count as one.", "The highest power factor is sought among the dopings of 10¹⁷ to 10²¹ per cm³ that give the coefficient the carriers' own sign, and leave the Fermi level within 0.5 eV of the gap. At 600 and 900 K it is still rising at one of those limits."]}, "run_times": {"this_property": ["r²SCAN+SOC single point with band energies, 4 runs (10 atoms, 4×4×4 k-mesh): from 10 s (bands at 6 k-points) to 23 s (bands at 20 k-points) on 4 vCPUs (AMD EPYC), summing to 61 s.", "r²SCAN+SOC single point with band energies (10 atoms, 4×4×4 k-mesh, bands at 58 k-points): 15 s on 16 vCPUs (AMD EPYC).", "Gaussian-process model of a hybrid's correction to the bands, 3 runs: 1 to 2 s each on 4 vCPUs (Intel Xeon), summing to 4 s.", "HSE06+SOC single point with band energies, 2 runs (10 atoms, 3×3×3 k-mesh, light settings): 44 s (bands at 18 k-points) and 49 s (bands at 22 k-points) on 16 vCPUs (AMD EPYC).", "BoltzTraP2, band interpolation and Boltzmann transport (10 atoms, 15 bands, 70 irreducible k-points): 7 s on 4 vCPUs (Intel Xeon).", "BoltzTraP2, band interpolation and search for valleys (10 atoms, 15 bands, 70 irreducible k-points): 3 s on 4 vCPUs (Intel Xeon).", "Together these used 34 vCPU-minutes."]}}